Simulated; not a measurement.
{"formula": "GeSb2Se4", "space_group": "R-3m", "property": "relaxed structure and formation energy", "method": {"name": "r²SCAN+rVV10", "program": "dft", "known_error": "On layered crystals in our tests, it missed measured formation enthalpies by 0.08 eV per atom and volumes by 1.9% on average. Its competing phases and elements may have used any of our builds. Put on one zero, their energies agreed within 0.13 meV per atom in nine of ten, but about one magnetic run in fifty ended in another state."}, "notes": ["A learned potential took the relaxation's first steps, and DFT finished it. No distortion of lower symmetry was looked for, except any that an order of spins or orbitals brings, so the crystal may be unstable against one.", "The values with spin–orbit coupling rest on a further run, with no atom moved. All the others leave it out.", "The hull is built from a list of measured and predicted phases of these elements, in the same method. Most of those were relaxed by a learned potential and then loosely by DFT, which in a few left the potential's cell as it was.", "A label such as Se1 counts that element's sites, in the structure's order.", "The formation energy is relative to diamond Ge, rhombohedral Sb and trigonal Se.", "Our list of phases has no other structure of this formula, so none was compared."], "caution": "Some of these results are doubtful; see the notes after them.", "structure": {"cell": {"a": 4.009, "c": 38.682}, "sites": [["Ge", "3a", 0, 0, 0], ["Sb", "6c", 0, 0, 0.4236], ["Se", "6c", 0, 0, 0.1302], ["Se", "6c", 0, 0, 0.2923]], "relaxed_in": "r²SCAN+rVV10", "before_relaxation": {"source": "a calculated one from the Open Quantum Materials Database", "space_group": "R-3m", "cell": {"a": 4.057, "c": 39.567}, "sites": [["Ge", "3a", 0, 0, 0], ["Sb", "6c", 0, 0, 0.4226], ["Se", "6c", 0, 0, 0.1287], ["Se", "6c", 0, 0, 0.2925]]}}, "values": {"formation_energy_eV_per_atom": -0.246, "energy_above_hull_meV_per_atom": 30, "cohesive_energy_eV_per_atom": 3.17, "band_gap_eV": 0.26, "gap_is_direct": true, "least_direct_gap_eV": 0.26, "density_g_per_cm3": 5.85, "volume_Å3_per_atom": 25.64, "magnetic_order": "none", "formation_energy_with_spin_orbit_eV_per_atom": -0.239, "band_gap_with_spin_orbit_eV": 0.18, "least_direct_gap_with_spin_orbit_eV": 0.18, "dimensions_of_bonding": 2, "is_polar": false, "nearest_neighbours_Å": {"Sb–Se": 2.78, "Ge–Se": 2.81}, "neighbours": {"Ge": "6 Se at 2.81 Å [GeSe₆ octahedron]", "Sb": "6 Se (3 at 2.78 and 3 at 3.00 Å) [SbSe₆ octahedron, angles 84 to 92°]", "Se1": "3 Sb at 2.78 Å", "Se2": "3 Ge at 2.81 Å and 3 Sb at 3.00 Å"}, "lowest_mixture_of_other_formulas": [{"formula": "Sb2Se3", "space_group": "Pnma", "share_of_atoms": 0.714, "formation_energy_eV_per_atom": -0.289, "structure_is_from": "the Materials Project"}, {"formula": "GeSe", "space_group": "R-3m", "share_of_atoms": 0.286, "formation_energy_eV_per_atom": -0.242, "structure_is_from": "Alexandria"}], "energy_above_that_mixture_meV_per_atom": 30}, "notes_on_the_results": {"notes": ["With a gap as narrow as this crystal's, r²SCAN+rVV10 can put the wrong valley lowest, as it does in Ge.", "Through its 6 Se, Ge shares edges with 6 Ge and 6 Sb, and corners with 6 Sb. Through its 6 Se, Sb shares edges with 3 Ge and 6 Sb, and corners with 3 Ge.", "The strongest bonds, judged by their lengths, form layers, and the shortest contact between those is Se–Se at 3.65 Å.", "The GeSe in the mixture lies 29 meV per atom below a measured form, which is in space group Pnma (COD 1528768).", "The relaxed crystal is itself among the listed phases, one from OQMD.", "No moments survive from a start with parallel spins.", "The band gap is direct, at the zone-boundary point k = (0, 0, 1.5). Here k is in the reciprocal axes of the conventional cell.", "Spin–orbit coupling changes the gap by at most a third, and on average narrows the direct gaps by under a third of the least one, so the bands are taken not to be inverted by it.", "In r²SCAN+rVV10, a gap as narrow as this crystal's is often half the real one, or less."]}, "run_times": {"relaxation_and_ground_state": ["The learned potential PET-MAD, first guess at the structure, which DFT may not use (7 atoms): 13 s on 4 vCPUs (AMD EPYC).", "r²SCAN+rVV10 single point, 4 runs (7 atoms): from 5 s (100 k-points) to 9 s (100 k-points, spin-polarised, light settings) on 4 vCPUs (AMD EPYC), summing to 29 s.", "r²SCAN+rVV10 relaxation (7 atoms, 98 k-points, 8 steps): 13 s on 4 vCPUs (AMD EPYC).", "r²SCAN+rVV10 relaxation (7 atoms, 256 k-points, 6 steps): 9 s on 16 vCPUs (AMD EPYC).", "r²SCAN+rVV10 single point with band energies, 3 runs (7 atoms, 128 k-points): from 6 s (bands at 4 k-points) to 14 s (bands at 89 k-points) on 4 vCPUs (AMD EPYC), summing to 26 s.", "r²SCAN+rVV10+SOC single point with band energies, 2 runs (7 atoms, 100 k-points): 7 s (bands at 7 k-points) and 11 s (with a search for the band edges over many further k-points) on 16 vCPUs (AMD EPYC).", "Together these used 13 vCPU-minutes."]}}